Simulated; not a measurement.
{"property": "charge levels of a point defect", "host": "orthorhombic Si₂N₂O", "formula": "Si2N2O", "space_group": "Cmc2_1", "defect": "an interstitial H", "symbol": "H_i", "method": "The defects' values and the gaps are calculated by DFT, and not measured. The main ones are the hybrid HSE06's, with PBE0's and r²SCAN's beside them where those were obtained. The program is the DFT code, a plane-wave PAW code, at 420 eV, with one mean-value k-point in each supercell. In every functional the cell is held at r²SCAN's lattice, and the host's sites and the distances between them are r²SCAN's. At each charge r²SCAN relaxed many starts in the small cell (sites, bonds made or broken, spins and random moves), and the best of those in the main cell. HSE06 then relaxed the best few at the charges that might be stable, with further starts where a carrier might settle on one atom. PBE0, whose gap is wider, relaxed HSE06's lowest states again. Charged cells have Kumagai and Oba's correction (Phys. Rev. B 89, 195205), by our own code, with the static permittivity. Band edges are the perfect crystal's in the same functional, a hybrid's from a coarse mesh plus r²SCAN's change to a fine one, and they aren't shifted to the measured gap. As a check of the size, r²SCAN's lowest structures were relaxed again in the large cell. There is no spin–orbit coupling, dispersion term or vibrational energy. Each run's spin is collinear and fixed. Open shells with no net spin were tried only on dangling bonds in a covalent crystal, or where some moments had turned over by themselves. Holes on separate anions were mostly tried only with parallel spins, so their net spin is undecided.", "known_error": "Against 60 measured levels of pairs, most of them in Si and none a deep one in an oxide, this method's HSE06 missed by 0.09 eV on average and by at most 0.42, so close levels or spins may be in the wrong order, and 14 of the 60 came out metastable or at or beyond a band's edge. Against 18 measured binding energies HSE06 missed by 0.21 eV on average and by at most 0.74, nearly always binding too strongly. Other functionals' values weren't checked against measurements. Levels in wide-gap oxides and nitrides are probably less sure, since they move with the share of exact exchange. The large cell moved about 95% of r²SCAN's levels and bindings by 0.09 eV or less, though it tends to move a layered host's further. Searching 61 defects again, with three times the random moves, found a lower state in HSE06 for 5 of them, by 0.2 to 0.5 eV, and at 7 of 183 stable charges.", "definitions": "Each charge has the lowest sites, shape and spin that were found for it, so a level may join states on unlike sites. Levels are thermodynamic. Stable charges, structures and unlabelled values are HSE06's. A level at or just beyond an edge is of a localised state, and may lie inside the real gap, above all where HSE06's is too narrow. Another functional's values are for the same charges, from its own valence band, and may lie outside its own gap. They're left out where no such state was obtained in it, or its lowest isn't counted. A state isn't counted if a carrier has over 30% of its weight spread on the far half of the atoms, so shallow, hydrogen-like levels are missing, and such a donor or acceptor shows as charged across the gap. Nor is one in which the host breaks down at an extreme charge, by joining its anions with more holes than the parts bring or by further atoms leaving their sites, though most that have a milder charge's shape do count, as do most pairs with v_O at +2. Such states weren't searched in full. A state's energy is its cell's less the perfect cell's, with its electrons exchanged at the valence band's top and no reservoir for its atoms. Its nearest atoms are in Å from its middle. An atom's moment is the spin in its share of the cell, which can be a neighbour's dangling bond's. A small v is a vacancy.", "notes_with_values_in_HSE06_unless_they_name_another_method": ["Some of these results are doubtful; see the notes after them."], "band_gap_eV": {"HSE06": 6.61, "PBE0": 7.36, "r2SCAN": 5.61}, "stable_charges_in_HSE06": [1, -1], "charge_transition_levels": [{"transition": "(+1/-1)", "above_valence_band_eV": {"HSE06": 3.82, "PBE0": 4.21, "r2SCAN": 3.11, "r2SCAN_in_the_large_cell": 3.1}, "below_conduction_band_in_HSE06_eV": 2.78}], "levels_of_metastable_charges_between": [{"transition": "(+1/0)", "above_valence_band_eV": {"HSE06": 4.41, "r2SCAN": 3.59}, "below_conduction_band_in_HSE06_eV": 2.19}, {"transition": "(0/-1)", "above_valence_band_eV": {"HSE06": 3.23, "r2SCAN": 2.62}, "below_conduction_band_in_HSE06_eV": 3.38}], "states": [{"method": "HSE06", "charge": 1, "stable_for_fermi_levels_eV": [0.0, 3.82], "net_spin_μB": 0, "structure": "One H lies between the sites, with 1 N at 1.03 Å.", "energy_eV": {"HSE06": -17.753}, "of_which_Kumagai_Oba_correction_eV": 0.279, "nearest_atoms": ["H 0.00 0.00 0.00", "N -0.90 0.43 0.27", "Si -0.67 0.36 2.09", "Si -2.04 -0.80 -0.47", "Si -0.66 2.11 -0.48", "O 0.89 0.03 2.22"], "next_state_found": {"method": "HSE06", "higher_by_eV": {"HSE06": 0.22}, "net_spin_μB": 0, "structure": "One H lies between the sites, with 1 N at 1.03 Å."}}, {"method": "HSE06", "charge": 0, "stable_for_fermi_levels_eV": null, "net_spin_μB": 1, "structure": "One H lies between the sites, with 2 O at 2.34 to 2.45 Å and 2 N at 2.55 Å. Its largest moments, in μB, are 0.85 on H.", "energy_eV": {"HSE06": -13.34}, "of_which_Kumagai_Oba_correction_eV": 0}, {"method": "HSE06", "charge": -1, "stable_for_fermi_levels_eV": [3.82, 6.61], "net_spin_μB": 0, "structure": "One H lies between the sites, with 1 Si at 1.52 Å.", "energy_eV": {"HSE06": -10.109}, "of_which_Kumagai_Oba_correction_eV": 0.243, "nearest_atoms": ["H 0.00 0.00 0.00", "Si 0.64 -1.26 0.56", "O -0.84 -1.58 1.25", "N 1.24 -1.71 -1.06", "N 1.85 -0.30 1.43", "N 1.87 1.08 -1.05"], "next_state_found": {"method": "HSE06", "higher_by_eV": {"HSE06": 0.05}, "net_spin_μB": 0, "structure": "One H lies between the sites, with 2 Si at 1.66 to 1.77 Å."}}, {"method": "HSE06", "charge": -2, "stable_for_fermi_levels_eV": null, "net_spin_μB": 1, "structure": "One H lies between the sites, with 1 Si at 1.52 Å. Its largest moments, in μB, are 0.27 on Si and 0.22 on Si.", "energy_eV": {"HSE06": -2.774}, "of_which_Kumagai_Oba_correction_eV": 0.957}, {"method": "HSE06", "charge": -3, "stable_for_fermi_levels_eV": null, "net_spin_μB": 0, "structure": "One H lies between the sites, with 1 Si at 1.52 Å. Of the host's other atoms, these have drawn together: Si–Si from 2.94 to 2.29 Å.", "energy_eV": {"HSE06": 3.88}, "of_which_Kumagai_Oba_correction_eV": 2.184}], "search": {"charges_tried": [-3, -2, -1, 0, 1], "r2SCAN_relaxations_in_the_small_cell": 360, "r2SCAN_relaxations_in_the_main_cell": 27, "HSE06_relaxations": 13}, "host_crystal": {"lattice": "relaxed in r²SCAN", "primitive_cell_Å": ["0.0000 0.0000 4.8561", "4.4422 2.7507 0.0000", "-4.4422 2.7507 0.0000"], "atoms_Å": ["Si -2.8714 3.5795 4.8557", "Si 2.8714 1.9219 2.4276", "Si 2.8714 3.5795 4.8557", "Si -2.8714 1.9219 2.4276", "O 0.0000 1.1598 0.2482", "O 0.0000 4.3416 2.6763", "N -2.5025 3.4336 3.1812", "N 2.5025 2.0679 0.7531", "N 2.5025 3.4336 3.1812", "N -2.5025 2.0679 0.7531"], "static_permittivity_in_r2SCAN_xx_yy_zz": [5.3, 6.1, 6.4], "supercells": {"small": {"atoms": 80, "nearest_image_Å": 10.4}, "main": {"atoms": 160, "nearest_image_Å": 13.5, "matrix": [[-2, 2, 1], [-2, -2, -1], [0, -2, 1]], "k_point": [0.23, 0.27, -0.25]}, "large": {"atoms": 320, "nearest_image_Å": 17.2}}}, "notes_on_the_results": {"notes_with_values_in_HSE06_unless_they_name_another_method": ["H_i(-3) has a state in which atoms of the host have left their sites to take the further electrons, which isn't counted. It would lie under the more positive charges for a Fermi level above 6.51 eV."]}, "run_times": ["search of many r²SCAN relaxations, four at a time, in the small cell, 5 runs (81 atoms): 491 to 1,472 s each on 16 vCPUs (AMD EPYC).", "r²SCAN relaxation, in the main cell, 28 runs: 28 to 204 s each on 8 vCPUs (AMD EPYC).", "HSE06 band edges, in the primitive cell (10 atoms): 25 s on 32 vCPUs (AMD EPYC).", "r²SCAN band edges, in the primitive cell, 2 runs (10 atoms): 5 to 22 s each on 32 vCPUs (AMD EPYC).", "HSE06 relaxation, in the main cell, 14 runs: 5 to 16 s each on one H100.", "r²SCAN relaxation, in the large cell, 5 runs: 4 to 11 s each on one H100.", "PBE0 relaxation, in the main cell, 5 runs: 5 to 7 s each on one H100.", "PBE0 band edges, in the primitive cell (10 atoms): 18 s on 32 vCPUs (AMD EPYC)."]}